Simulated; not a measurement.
{"formula": "BaAlSiH", "space_group": "P3m1", "property": "electronic permittivity and Born charges", "method": {"name": "HSE06 perturbation theory, with the ions held, on the structure from r²SCAN", "program": "dft", "known_error": "In our tests of HSE06 on 19 crystals without moments, the electronic permittivity was typically 2% from the measured one, and at worst 35% too low."}, "notes": ["The indices and the reflectance, at normal incidence, hold well below the gap and above the vibrations, and the polarisability is by Clausius and Mossotti's relation. A single permittivity is a mean over directions, and the single index and the reflectance follow from the mean electronic permittivity. The principal indices are listed lowest first, and the birefringence is their spread.", "Tensors have x along a and y in the plane of a and b, and a Born tensor is that of the atom at its site's listed position, with a row for each direction of the field.", "The structure's stability wasn't tested in HSE06."], "caution": "Some of these results are doubtful; see the notes after them.", "structure": {"cell": {"a": 4.318, "c": 5.257}, "sites": [["Ba", "1a", 0, 0, 0], ["Al", "1b", "1/3", "2/3", 0.4622], ["Si", "1c", "2/3", "1/3", 0.5419], ["H", "1b", "1/3", "2/3", 0.1338]], "relaxed_in": "r²SCAN", "starting_structure": "a calculated one from the Materials Project"}, "values": {"electronic_permittivity": 11.5, "refractive_index": 3.39, "principal_refractive_indices": [3.146, 3.503, 3.503], "birefringence": 0.357, "reflectance_below_the_gap": 0.296, "electronic_polarisability_Å3_per_formula_unit": 15.8, "electronic_permittivity_tensor": [[12.3, 0, 0], [0, 12.3, 0], [0, 0, 9.9]], "born_charges_e": [{"site": "Ba", "mean": 2.26, "tensor": [[2.03, 0, 0], [0, 2.03, 0], [0, 0, 2.72]]}, {"site": "Al", "mean": 1.89, "tensor": [[2.25, 0, 0], [0, 2.25, 0], [0, 0, 1.17]]}, {"site": "Si", "mean": -2.68, "tensor": [[-2.92, 0, 0], [0, -2.92, 0], [0, 0, -2.22]]}, {"site": "H", "mean": -1.47, "tensor": [[-1.36, 0, 0], [0, -1.36, 0], [0, 0, -1.67]]}]}, "ground_state": {"method": "r²SCAN", "program": "dft", "energy_above_hull_meV_per_atom": 0, "magnetic_order": "none"}, "notes_on_the_results": {"notes": ["Where the gap without exact exchange is narrow or closed, as it is here, HSE06's electronic permittivity can be far off.", "The remaining notes are on the crystal's structure and ground state.", "At its size, the gap in r²SCAN is typically 20 to 40% too narrow, by our tests, and can be under half the real one."]}, "run_times": {"this_property": ["HSE06 single point (4 atoms, 100 k-points): 8 s on 16 vCPUs (AMD EPYC).", "HSE06 DFPT permittivity and Born charges with their ground state (4 atoms, 100 k-points, 800-point k-mesh for the field's response in a reduced basis, 1,960-point k-mesh for the sum of the electric susceptibility, 3×3×3 k-mesh for the exact exchange in that response): 3.4 min on 16 vCPUs (AMD EPYC).", "Together these used 57 vCPU-minutes."]}}